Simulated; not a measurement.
{"formula": "C9H14Br5Cu2N", "space_group": "P-1", "property": "band gap and magnetic moments under pressure", "method": {"name": "r²SCAN+rVV10, from cells of slightly less and more volume with the shape and atoms relaxed, at 0 K", "program": "dft", "known_error": "In our tests of r²SCAN on nine mostly stiff crystals without moments, the gap's dE/d ln V was on average 1.0 eV from the measured one and its dE/dP 7 meV per GPa, though a soft crystal's error per GPa can be many times that, and those tests say nothing of a magnet's slopes."}, "notes": ["Its molecules, chains or layers are only weakly bound to one another, so the modulus, and any slope per GPa, is rough.", "The remaining notes are on the crystal's structure and ground state.", "r²SCAN binds monovalent Cu in halides too weakly against divalent Cu and the metal, by 0.3 to 0.5 eV for each Cu atom in our tests against measurement. So it makes the real CuCl, CuBr and CuI unstable, and halides with less Cu too stable.", "Without a U, the gap in r²SCAN+rVV10 of a compound with moments on an open d shell can be several times too narrow.", "r²SCAN+rVV10 can choose the wrong magnetic order, or give one to a crystal that really has none."], "caution": "Some of these results are doubtful; see the notes after them.", "structure": {"cell": {"a": 6.332, "b": 11.656, "c": 12.135, "alpha": 108.37, "beta": 100.43, "gamma": 102.5}, "sites": [["N", "2i", 0.0232, 0.3676, 0.2142], ["H", "2i", 0.1005, 0.477, 0.1085], ["H", "2i", 0.1173, 0.4962, 0.8215], ["H", "2i", 0.1179, 0.1961, 0.3052], ["H", "2i", 0.144, 0.3091, 0.0001], ["H", "2i", 0.1413, 0.5425, 0.3612], ["H", "2i", 0.133, 0.7203, 0.6793], ["H", "2i", 0.1735, 0.637, 0.9495], ["H", "2i", 0.2456, 0.4194, 0.3867], ["H", "2i", 0.2371, 0.5986, 0.7063], ["H", "2i", 0.2576, 0.0196, 0.2132], ["H", "2i", 0.2882, 0.1351, 0.912], ["H", "2i", 0.3077, 0.7499, 0.8248], ["H", "2i", 0.3498, 0.4941, 0.2909], ["H", "2i", 0.3367, -0.0162, 0.0149], ["Cu", "2i", 0.1464, 0.8892, 0.4423], ["Cu", "2i", 0.459, 0.2574, 0.6658], ["C", "2i", 0.0467, 0.5678, 0.8692], ["C", "2i", 0.1129, 0.2616, 0.1566], ["C", "2i", 0.1506, 0.1824, 0.218], ["C", "2i", 0.1655, 0.2465, 0.0477], ["C", "2i", 0.1791, 0.6797, 0.746], ["C", "2i", 0.2047, 0.4636, 0.3222], ["C", "2i", 0.2328, 0.083, 0.1666], ["C", "2i", 0.2497, 0.147, 0.9977], ["C", "2i", 0.2798, 0.0643, 0.0559], ["Br", "2i", 0.138, 0.0259, 0.6416], ["Br", "2i", 0.1677, 0.3256, 0.5684], ["Br", "2i", 0.2087, 0.7922, 0.2484], ["Br", "2i", 0.4622, 0.3842, 0.8625], ["Br", "2i", 0.4665, 0.8361, 0.5296]], "relaxed_in": "r²SCAN+rVV10", "starting_structure": "a measured one from the Crystallography Open Database"}, "values": {"gap_slope_with_pressure_meV_per_GPa": -80.9, "gap_slope_with_log_volume_eV": 1.01, "least_direct_gap_slope_with_log_volume_eV": 0.82, "log_moment_slope_with_log_volume": 0.35, "hydrostatic_bulk_modulus_GPa": 12.5}, "ground_state": {"method": "r²SCAN+rVV10", "program": "dft", "energy_above_hull_meV_per_atom": 123, "band_gap_eV": 0.75, "magnetic_order": "antiferromagnetic"}, "notes_on_the_results": {"notes": ["With 2% less and more volume (steps of 0.02 in ln V), and the shape and atoms relaxed, in the same magnetic order, the pressure changes by +0.27 and −0.23 GPa, which is a bulk modulus of 12.5 GPa. Each 1% of volume changes a by 0.27%, b by 0.32% and c by 0.28%, and the angles too.", "The r²SCAN+rVV10 gap changes by −23 meV when squeezed and by +18 meV when stretched, so dE/d ln V is 1.01 eV and dE/dP is −80.9 meV per GPa.", "The least direct gap changes by −17 meV when squeezed and by +16 meV when stretched, so its dE/d ln V is 0.82 eV and its dE/dP is −65.9 meV per GPa.", "The integral of the spin density's size, which is 0.06 μB per atom, changes by −0.74% when squeezed and by +0.65% when stretched, so d ln m/d ln V is 0.35.", "A slope of under 1 eV in the volume is within the method's error, so even its sign is unsure.", "The remaining notes are on the crystal's structure and ground state.", "Its volume ends 5% smaller than in the measured structure from which it began. The calculation leaves out thermal and zero-point expansion."]}, "run_times": {"this_property": ["r²SCAN+rVV10 relaxation in a fixed cell, 11 runs (62 atoms, 54 k-points, spin-polarised): from 1.8 min (1 step) to 8.8 min (9 steps) on 16 vCPUs, summing to 66 min.", "r²SCAN+rVV10 single point with band energies, 3 runs (62 atoms, 54 k-points, spin-polarised): from 2.8 min (bands at 51 k-points) to 3.2 min (bands at 42 k-points) on 16 vCPUs, summing to 8.8 min.", "Together these used 20 vCPU-hours."]}}